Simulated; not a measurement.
{"formula": "Mo2IrB2", "space_group": "Pnnm", "property": "relaxed structure and formation energy", "method": {"name": "r²SCAN", "program": "dft", "known_error": "On alloys and other crystals with few anions or none in our tests, it missed measured formation enthalpies by 0.05 eV per atom and volumes by 1.5% on average. Its competing phases and elements may have used one too. Put on one zero, their energies agreed within 0.13 meV per atom in nine of ten, but about one magnetic run in fifty ended in another state."}, "notes": ["A learned potential took the relaxation's first steps, and DFT finished it. No distortion of lower symmetry was looked for, except any that an order of spins or orbitals brings, so the crystal may be unstable against one.", "The values with spin–orbit coupling rest on a further run, with no atom moved. All the others leave it out.", "The hull is built from a list of measured and predicted phases of these elements, in the same method. Most of those were relaxed by a learned potential and then loosely by DFT, which in a few left the potential's cell as it was.", "In our tests the cohesive energies of 22 transition metals missed by 0.4 eV per atom on average, and a compound carries its elements' errors in proportion.", "The states at the Fermi level are averaged over about 0.1 eV.", "A label such as Mo1 counts that element's sites, in the structure's order.", "The formation energy is relative to bcc Mo, fcc Ir and α-rhombohedral B."], "structure": {"cell": {"a": 7.352, "b": 9.397, "c": 3.239}, "sites": [["Mo", "4g", 0.0717, 0.1381, 0], ["Mo", "4g", 0.3108, 0.8686, 0], ["Ir", "4g", 0.1214, 0.6107, 0], ["B", "4g", 0.376, 0.2619, 0], ["B", "4g", 0.3829, 0.4598, 0]], "relaxed_in": "r²SCAN", "before_relaxation": {"source": "a measured one from the Crystallography Open Database", "space_group": "Pnnm", "cell": {"a": 7.356, "b": 9.422, "c": 3.231}, "sites": [["Mo", "4g", 0.0703, 0.1397, 0], ["Mo", "4g", 0.3121, 0.8676, 0], ["Ir", "4g", 0.122, 0.6087, 0], ["B", "4g", 0.378, 0.2718, 0], ["B", "4g", 0.3839, 0.4647, 0]]}}, "values": {"formation_energy_eV_per_atom": -0.428, "energy_above_hull_meV_per_atom": 43, "cohesive_energy_eV_per_atom": 6.58, "band_gap_eV": 0.0, "states_at_fermi_level_per_eV_per_atom": 0.47, "unenhanced_sommerfeld_coefficient_mJ_per_K2_per_mol_of_atoms": 1.11, "density_g_per_cm3": 12.04, "volume_Å3_per_atom": 11.19, "magnetic_order": "none", "formation_energy_with_spin_orbit_eV_per_atom": -0.426, "band_gap_with_spin_orbit_eV": 0.0, "states_at_fermi_level_with_spin_orbit_per_eV_per_atom": 0.47, "dimensions_of_bonding": 3, "is_polar": false, "nearest_neighbours_Å": {"B–B": 1.86, "Ir–B": 2.15, "Mo–B": 2.32}, "neighbours": {"Mo1": "7 B at 2.32 to 2.52 Å, 3 Ir (1 at 2.75 and 2 at 2.79 Å) and 7 Mo at 2.80 to 3.24 Å", "Mo2": "5 B (2 at 2.32, 2 at 2.35 and 1 at 2.61 Å), 5 Ir (1 at 2.79, 2 at 2.81 and 2 at 2.84 Å) and 6 Mo at 2.81 to 3.24 Å", "Ir": "3 B (2 at 2.15 and 1 at 2.39 Å), 1 Ir at 2.74 Å and 8 Mo at 2.75 to 2.84 Å", "B1": "1 B at 1.86 Å, 2 Ir at 2.15 Å and 6 Mo at 2.35 to 2.61 Å", "B2": "2 B at 1.86 and 1.88 Å (115° apart), 6 Mo (4 at 2.32 and 2 at 2.35 Å) and 1 Ir at 2.39 Å"}, "lowest_mixture_of_other_formulas": [{"formula": "MoB", "space_group": "I4_1/amd", "share_of_atoms": 0.633, "formation_energy_eV_per_atom": -0.525, "structure_is_from": "the Materials Project"}, {"formula": "MoIr3", "space_group": "P6_3/mmc", "share_of_atoms": 0.2, "formation_energy_eV_per_atom": -0.36, "structure_is_from": "the Materials Project"}, {"formula": "Mo2Ir3B5", "space_group": "Imm2", "share_of_atoms": 0.167, "formation_energy_eV_per_atom": -0.399, "structure_is_by_analogy": true}], "energy_above_that_mixture_meV_per_atom": 43}, "measured": ["Measured at an unlisted temperature: a = 7.356 Å, b = 9.422 Å and c = 3.231 Å (Monatshefte für Chemie 103, 965, 1972; COD 1510720). The relaxed volume is 0.1% smaller. In the measured cell, the relaxed fractional coordinates put every atom within 0.10 Å of its measured place. One B atom's 2 nearest Ir in the measured crystal lie at a mean of 2.23 Å, and in the relaxed one the same atoms lie at a mean of 2.15 Å. Either the calculation or the measurement may be at fault, since published coordinates are often much less sure than the cell.", "Measured: volume 11.20 Å³/atom (diffraction)."], "notes_on_the_results": {"notes": ["Another structure of this formula, one built by analogy with a form of Mo₂CoB₂, in space group Immm, lies 6 meV per atom above the crystal.", "The relaxed crystal is itself among the listed phases, one from the Materials Project, and the Materials Project or the COD lists a sample in its space group.", "No lower state came from starting with parallel or opposed spins."]}, "run_times": {"relaxation_and_ground_state": ["r²SCAN single point, 2 runs (20 atoms): 9 s (144 k-points, light settings) and 13 s (63 k-points, spin-polarised) on 4 vCPUs (AMD EPYC).", "r²SCAN single point, 9 runs (20 atoms): from 9 s to 21 s (both of those: 144 k-points, spin-polarised, light settings) on 16 vCPUs (AMD EPYC), summing to 2.1 min.", "r²SCAN relaxation (20 atoms, 168 k-points, 5 steps): 13 s on 16 vCPUs (AMD EPYC).", "r²SCAN single point with band energies (20 atoms, 192 k-points, bands at 198 k-points): 16 s on 16 vCPUs (AMD EPYC).", "r²SCAN single point with density of states (20 atoms, 108 k-points, 864-point k-mesh for the density of states): 11 s on 16 vCPUs (AMD EPYC).", "r²SCAN+SOC single point with density of states (20 atoms, 108 k-points, 864-point k-mesh for the density of states): 67 s on 16 vCPUs (AMD EPYC).", "Together these used 64 vCPU-minutes."]}}